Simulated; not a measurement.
{"formula": "MgGaBr3", "space_group": "Pnma", "property": "Bader charges", "method": {"name": "r²SCAN+rVV10, with Bader's analysis of the density", "program": "our DFT code", "known_error": "In our tests on over 100 crystals, our DFT code's and VASP's mean charges of an element differed by 0.01 e in the median, and by about 0.3 e at most, in perchlorates, where our DFT code's match a calculation with all the electrons."}, "notes": ["Sites are numbered by element in the order of the structure's list, and are given only where an element's atoms differ by 0.05 e or more.", "A Bader charge is not an oxidation state: in a salt it's usually smaller, and in an alloy it also counts how the atoms share the space.", "Our own script averages the atoms' charges, and gives any maximum of the density on a bond between two like atoms of a non-metal or metalloid to those atoms.", "The remaining notes are on the crystal's structure and ground state.", "The gap of a halide in r²SCAN+rVV10 is typically 25 to 35% too narrow, by our tests."], "values": {"mean_charges_e": {"Mg": 1.71, "Ga": 0.67, "Br": -0.79}, "charges_of_unlike_sites_e": {"Br1": -0.85, "Br2": -0.81, "Br3": -0.72}, "mean_basin_volumes_Å3": {"Mg": 5.9, "Ga": 25.1, "Br": 35.2}}, "structure": {"cell": {"a": 9.46, "b": 3.89, "c": 14.829}, "sites": [["Mg", "4c", 0.162, 0.25, 0.0528], ["Ga", "4c", 0.0071, 0.25, 0.6715], ["Br", "4c", 0.0197, 0.25, 0.8955], ["Br", "4c", 0.1707, 0.25, 0.4948], ["Br", "4c", 0.279, 0.25, 0.2126]], "relaxed_in": "r²SCAN+rVV10", "starting_structure": "a calculated one from the Alexandria database"}, "ground_state": {"method": "r²SCAN+rVV10", "program": "our DFT code", "energy_above_hull_meV_per_atom": 54, "magnetic_order": "none"}, "run_times": {"this_property": ["Our DFT code, r²SCAN+rVV10 single point with Bader charges (20 atoms, 72 k-points): 15 s on 16 vCPUs (Intel Xeon)."]}}